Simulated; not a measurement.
{"formula": "SrMo2(PO4)3", "space_group": "P-1", "property": "effective masses", "method": {"name": "r²SCAN+U without spin–orbit coupling or phonons, as the bare bands' conductivity masses, averaged over each edge's carriers at 300 K", "program": "The DFT code and BoltzTraP2 26.3.1"}, "notes": ["A carrier's mass is the harmonic mean over directions.", "The distance to the next band is the least at one k-point, among the states within 0.1 eV of the edge.", "The moments are held in their order, which a real crystal may have lost at 300 K. Another order, even of nearly the same energy, can halve or double a heavy mass.", "Values are capped at 50 mₑ. A heavier mass is only rough, and the interpolation's noise can make it far too light.", "These masses can depend strongly on the U, and with the same U two codes differed by a quarter in one of our tests. Real carriers in such a crystal may hop as small polarons, which are left out.", "The remaining notes are on the crystal's structure and ground state.", "The gap in r²SCAN+U may be too narrow, but a U on Mo or W can also open a gap in a crystal that is really a metal.", "r²SCAN+U can choose the wrong magnetic order, or give one to a crystal that really has none.", "With a U, an order of the d orbitals can distort a crystal far more than it really does."], "caution": "Some of these results are doubtful; see the notes after them.", "values": {"electron_mass_mₑ": "over 50", "electron_masses_by_direction_mₑ": {"along b": "over 50", "at 18° from the normal to the bc plane": "over 50", "normal to the ab plane": "over 50"}, "electron_density_of_states_mass_mₑ": 15, "effective_density_of_conduction_states_at_300_K_per_cm3": 1.5e+21, "distance_to_the_next_conduction_band_of_its_spin_eV": 0.12, "hole_mass_mₑ": 21, "hole_masses_by_direction_mₑ": {"at 31° from the normal to the bc plane": 9.9, "at 29° from b": 38, "at 11° from the normal to the ab plane": "over 50"}, "hole_density_of_states_mass_mₑ": 8.4, "effective_density_of_valence_states_at_300_K_per_cm3": 6.1e+20, "distance_to_the_next_valence_band_of_its_spin_eV": 0.0}, "structure": {"cell": {"a": 8.557, "b": 8.592, "c": 9.139, "alpha": 62.18, "beta": 89.88, "gamma": 60.35}, "sites": [["Sr", "1a", 0, 0, 0], ["Sr", "1f", 0.5, 0, 0.5], ["Mo", "2i", 0.1464, 0.707, 0.4434], ["Mo", "2i", 0.3533, 0.2959, 0.0562], ["P", "2i", 0.039, 0.5021, 0.2518], ["P", "2i", 0.2465, 0.7913, 0.7523], ["P", "2i", 0.459, 0.7874, 0.2511], ["O", "2i", 0.005, 0.383, 0.4235], ["O", "2i", 0.1022, 0.0034, 0.7353], ["O", "2i", 0.1036, 0.6325, 0.2716], ["O", "2i", 0.1346, 0.3386, 0.9045], ["O", "2i", 0.186, 0.8081, 0.5839], ["O", "2i", 0.2018, 0.326, 0.2377], ["O", "2i", 0.2454, 0.6207, 0.9123], ["O", "2i", 0.262, 0.8337, 0.2729], ["O", "2i", 0.3893, 0.4149, 0.5839], ["O", "2i", 0.4381, 0.7639, 0.7594], ["O", "2i", 0.4634, 0.7782, 0.0891], ["O", "2i", 0.4685, 0.9677, 0.2367]], "relaxed_in": "r²SCAN+U (U = 2.7 eV on Mo)", "starting_structure": "a calculated one from the Materials Cloud three-dimensional crystals database, as copied in the data set Massive Atomic Diversity"}, "ground_state": {"method": "r²SCAN+U", "program": "dft", "energy_above_hull_meV_per_atom": 0, "magnetic_order": "antiferromagnetic", "kind_of_order_is_decided_in_this_method": false}, "notes_on_the_results": {"notes": ["Electrons: 94 mₑ along b, 1800 at 18° from the normal to the bc plane and 95000 normal to the ab plane, with a harmonic mean of 270. Their density-of-states mass, with all bands and valleys, is 15.2 mₑ. At the edge's own wavevector, the next band of its spin lies 0.15 eV higher. Among the states within 0.1 eV of the edge, that vertical distance falls to about 0.12 eV.", "Holes: 9.91 mₑ at 31° from the normal to the bc plane, 37.7 at 29° from b and 76 at 11° from the normal to the ab plane, with a harmonic mean of 21.3. Their density-of-states mass, with all bands and valleys, is 8.42 mₑ. At the edge's own wavevector, the next band of its spin lies 0.11 eV lower. Among the states within 0.1 eV of the edge, that vertical distance falls to zero.", "The magnetic cell is twice as large as the crystal's primitive cell. That folds the bands, so the next band can be the same one, brought from another wavevector.", "A check of the slopes at some points suggests that the interpolation makes the holes about 14% too heavy.", "The remaining notes are on the crystal's structure and ground state.", "The crystal's relaxation began in space group R-3c with 36 atoms in the primitive cell, and didn't keep that symmetry.", "The magnetic order is undecided, since the lowest states are too close to rank with confidence.", "Against the structure on which the magnetic orders were first compared, the lowest one's relaxation strains the crystal by up to 1.7% and shifts atoms by up to 0.31 Å."], "on_the_method": {"known_error": "We have no test on magnets or on bands as narrow as its electrons' and holes', whose masses depend strongly on the functional and the U, and whose real carriers often hop as small polarons."}}, "run_times": {"this_property": ["r²SCAN+U single point with band energies, 6 runs (72 atoms, 108 k-points, spin-polarised): from 5.8 min (bands at 52 k-points) to 22 min (bands at 160 k-points) on 32 vCPUs, summing to 76 min.", "BoltzTraP2, band interpolation and Boltzmann transport (72 atoms, 20 bands, 51 irreducible k-points): 4 s on 4 vCPUs (Intel Xeon).", "Together these used 40 vCPU-hours."]}}